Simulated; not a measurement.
{"formula": "Na4HgP2", "space_group": "R-3m", "property": "point defect", "of": {"defect": "P vacancy"}, "method": {"name": "r²SCAN+rVV10 supercell at one k-point, searched from several starting structures in PBEsol, corrected for its size, and set against HSE06's band edges", "program": "VASP 6.6.1, with our DFT code for the band edges and the permittivity, and pydefect 0.10.1 for the correction", "known_error": "Seven anion vacancies' levels were 0.6 eV from measured ones on average; formation energies were 0.5 eV off for Schottky and Frenkel pairs, nearly all in halides, and a like calculation of neutral oxygen vacancies was 0.8 eV off."}, "notes": ["Charges from +3 to −1 were calculated, in a supercell of 56 atoms whose images lie 9.9 Å apart. There, at one mean-value k-point, away from Γ, VASP relaxed 13 defect structures with PBEsol, and then, with r²SCAN+rVV10, the best at each charge that the defect held. A relaxation stops, often at its first step in the second functional, once it is predicted to gain under 4 meV more in the first or 8 meV in the second, and that gain is counted. One that runs out of steps may have up to 50 meV left. The size correction (after Kumagai and Oba) uses a static permittivity of 6.9 to 11.9 by axis.", "The remaining notes are on the crystal's structure and ground state.", "Without spin–orbit coupling, a narrow gap in r²SCAN+rVV10 of a compound of Sb, Te, Hg or Tl can be too wide as well as too narrow."], "structure": {"cell": {"a": 4.949, "c": 25.442}, "sites": [["Na", "6c", 0, 0, 0.2066], ["Na", "6c", 0, 0, 0.4019], ["Hg", "3a", 0, 0, 0], ["P", "6c", 0, 0, 0.0937]], "relaxed_in": "r²SCAN+rVV10", "starting_structure": "a measured one from the Crystallography Open Database"}, "values": {"host_band_gap_eV": 1.58, "stable_charges": [1, 0], "transition_levels": [{"charges": "+1/0", "above_valence_band_eV": 1.25, "below_conduction_band_eV": 0.33}], "formation_energy_with_fermi_level_at_valence_band_top_eV": {"+1": 0.22, "0": 1.47, "-1": 3.13}, "formation_energy_with_fermi_level_in_mid_gap_eV": 1.01, "growth_for_these_energies": {"favours_the_defect": "most", "chemical_potentials_from_elements_at_0_K_eV": {"P": -0.71}, "in_equilibrium_with": ["solid NaHg₂ from the Materials Project", "solid Na₃P from the Materials Project"]}, "opposite_growth": {"chemical_potentials_from_elements_at_0_K_eV": {"P": -0.55}, "in_equilibrium_with": ["solid NaHg₂ from the Materials Project", "solid Na₅P₄ (structure by analogy)"], "adds_to_formation_energy_eV": 0.16}, "unpaired_electrons": {"+1": 0, "0": 1}, "capture_of_a_carrier": {"charge_before": 0, "captures": "hole", "zero_phonon_line_eV": 1.25, "relaxation_energy_eV": 0.28, "mean_phonon_energy_meV": 25, "huang_rhys_factor": 11.1, "classical_barrier_to_nonradiative_capture_eV": 0.85, "emission_peak_if_radiative_eV": 0.97, "emission_width_at_300_K_eV": 0.29}}, "ground_state": {"method": "r²SCAN+rVV10", "program": "our DFT code", "energy_above_hull_meV_per_atom": 0, "magnetic_order": "none"}, "notes_on_the_results": {"notes": ["Aligned by the mean electrostatic potential, HSE06's valence-band top lies 0.25 eV below r²SCAN+rVV10's, and its conduction-band bottom 0.16 eV above r²SCAN+rVV10's, whose gap is 1.17 eV with the supercell's settings. These values leave out spin–orbit coupling, which narrows the ground state's gap by 0.06 eV. Unless it is said below, a deep level stays put while those edges move, so its depth changes by that edge's shift.", "No negative state was found to be stable in the gap (though the crossing (0/−1) lies only 0.08 eV inside the conduction band).", "At a charge of +1, its nearest Hg (at first 2.38 Å away) moves about 0.4 Å inwards, and its nearest Na (at first 2.87 Å away) moves about 0.25 Å outwards. At a charge of 0, with one unpaired electron and 33% of the atoms' spin on one Hg and one P, its nearest Hg (at first 2.38 Å away) moves about 0.4 Å inwards, and its nearest Na (at first 2.87 Å away) moves about 0.2 Å outwards.", "At a charge of 0 the defect can capture a hole from the valence-band top, which frees 1.25 eV. The atoms then move, by 3.2 amu^½ Å in mass-weighted distance, and give 0.28 eV to phonons, so the emission peaks at 0.97 eV. Of that relaxation, 0.13 eV is the correction for the cell's size, mostly for the ions' polarisation beyond it. The motion and its forces are only those within the cell. By the forces that set off that motion, the phonons' mean energy is 25 meV, and so the Huang–Rhys factor is 11. That makes the band 0.20 eV wide at half its height in the cold, and 0.29 eV at 300 K. The two states' parabolas cross 0.85 eV up, which is the classical barrier to capture without light. Any error in HSE06's gap passes into these energies. Stiff modes rule the phonons' mean energy, so the Huang–Rhys factor is a lower bound. In our tests in GaN, this method's emission peaks were 0.15 to 0.9 eV too low."]}, "run_times": {"this_property": ["Our DFT code, r²SCAN single point, 2 runs (7 atoms): 5 s (50 k-points) and 8 s (256 k-points) on 4 vCPUs (AMD EPYC).", "Our DFT code, r²SCAN single point with band energies, 4 runs (7 atoms, 50 k-points): from 6 s (bands at 19 k-points) to 8 s (bands at 56 k-points) on 4 vCPUs (AMD EPYC), summing to 28 s.", "Our DFT code, HSE06 single point with band energies (7 atoms, 108 k-points, bands at 3 k-points): 36 s on 16 vCPUs (Intel Xeon).", "Our DFT code, r²SCAN single point with band energies (7 atoms, 108 k-points, bands at 4 k-points): 7 s on 4 vCPUs (Intel Xeon).", "Our DFT code, r²SCAN DFPT Γ-point phonons, permittivity and Born charges with their ground state (7 atoms, 108 k-points, further k-points of its own for the field's response): 50 s on 16 vCPUs (Intel Xeon).", "pydefect, finite-size charge corrections, 14 runs: 1 to 5 s each on 4 vCPUs, summing to 41 s.", "Its runs, timed or not, include those on the perfect crystal, and any on an element, but not those behind its hull of competing phases."]}}